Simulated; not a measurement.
{"formula": "CaSnGeO5", "space_group": "C2/c", "property": "lattice thermal conductivity", "of": {"temperature_K": 300}, "method": {"name": "harmonic phonons by finite displacements in r²SCAN", "program": "Our DFT code for the forces and phonopy 4.13 for the interpolation, with our own scripts for the force constants and sums", "known_error": "In our tests of r²SCAN, 11 of 136 crystals with a measured structure had an imaginary mode, and in 7 crystals whose lowest mode was at 20i to 73i cm⁻¹, VASP's lay within 9 cm⁻¹ of it."}, "notes": ["Wavevectors q are in the reciprocal axes of the conventional cell.", "The values leave out spin–orbit coupling.", "The remaining notes are on the crystal's structure and ground state.", "The gap in r²SCAN is typically 20 to 30% too narrow, by our tests."], "values": {"conductivity_W_per_m_K": null}, "structure": {"cell": {"a": 6.788, "b": 9.097, "c": 7.264, "beta": 113.49}, "sites": [["Ca", "4e", 0, 0.3324, 0.25], ["Sn", "4a", 0, 0, 0], ["Ge", "4e", 0, 0.6807, 0.25], ["O", "4e", 0, 0.085, 0.25], ["O", "8f", 0.1132, 0.2098, 0.6179], ["O", "8f", 0.1796, 0.4417, 0.9232]], "relaxed_in": "r²SCAN", "starting_structure": "a calculated one from the Alexandria database"}, "ground_state": {"method": "r²SCAN", "program": "our DFT code", "energy_above_hull_meV_per_atom": 0, "magnetic_order": "none"}, "notes_on_the_results": {"notes": ["No conductivity was calculated, since the Boltzmann equation needs every phonon to be real.", "There are imaginary modes at 1 of the 7 wavevectors that were calculated. The lowest calculated mode is 16i cm⁻¹ at q = (0, 2/5, 0). It has 50% of its kinetic energy on Ca, 21% on O, 17% on Sn and 12% on Ge, and moves the atoms mostly along c. Ca moves furthest. So the crystal would probably distort at 0 K, unless zero-point motion prevents it. Heat can make such a structure stable, which harmonic phonons can't show."]}, "run_times": {"this_property": ["Our DFT code, r²SCAN single point, 2 runs (16 atoms): 19 s (100 k-points) and 20 s (96 k-points) on 4 vCPUs (AMD EPYC).", "Our DFT code, r²SCAN single point, 136 runs: from 9 s (16 atoms, 96 k-points) to 58 s (80 atoms, 20 k-points) on 16 vCPUs (AMD EPYC), summing to 44 min.", "Our DFT code, r²SCAN DFPT permittivity and Born charges with their ground state (16 atoms, 48 k-points, further k-points of its own for the field's response): 20 s on 16 vCPUs (AMD EPYC).", "phonopy, phonon spectrum and thermal properties from given force constants (16 atoms): 6 s on 4 vCPUs (AMD EPYC).", "phonopy, phonon density of states from given force constants (16 atoms): 3 s on 4 vCPUs (AMD EPYC).", "Together these used 12 vCPU-hours."]}}